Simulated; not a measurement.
{"material": "CoGa on c-BN(110)", "family": "contacts to nitride semiconductors", "design": {"semiconductor": "c-BN", "face": "(110)", "contact": "CoGa"}, "name": "CoGa on c-BN(110)", "semiconductor": "c-BN", "semiconductor_face": "(110)", "contact": "CoGa", "contact_structure": "CsCl type", "contact_space_group": "Pm-3m", "spin": "collinear, started from parallel moments", "terminating_element": null, "segregated_element": null, "method": "Periodic cells of alternating semiconductor and contact, each with two interfaces and its own orientation of the contact, which takes the strain. The learned potential PET-MAD chose each cell's endings and arrangement. Our DFT code then relaxed all but the semiconductor's middle in r²SCAN (PAW, 480 eV). A barrier joins r²SCAN's Fermi level to the bulk's HSE06 band edges through the electrostatic potential in that middle, with spin–orbit coupling in the valence edge. It and the interface energy are means of the cell's two interfaces. The interface energy is against the bulk semiconductor and the strained contact, whose strain energy is r²SCAN's, at the chemical potentials given, which are in the middle of any range that is left free, and against the pure element for any added atoms. What any stress in that crystal adds to their difference is taken out. The comparison with measurements doesn't test that strain energy. The interface energy with no reservoir has each cell at the potentials that favour it least, of those that the two crystals allow. A relaxation has settled once its forces are under 0.12 eV/Å and the next step promises under 0.03 eV, or once they are under 0.35 eV/Å and two steps have gained under 0.03 eV.", "check_against_measurements": {"summary": "This method failed its comparison with measurements on such contacts. Against published electron barriers of 13 contacts on GaN and AlN, it was 1.16 eV off (root mean square), though studies of n-type and p-type layers differ by more than that among themselves. Within one study, the difference between two contacts was 1.00 eV off, which is worse than the 0.42 eV of predicting none. AlGaN₂, BN, most compounds and interface energies are unchecked. That comparison came before the search was made to favour stoichiometric faces, and a rerun of most of its cases was still worse than predicting none. The calculated gaps of GaN and AlN are 3.15 and 5.61 eV, against a measured 3.43 (Liu et al., MRS Proceedings) and 6.02 (Physical Review B 82, 075208, 2010). So these values are this method's, and aren't known to be a real contact's.", "properties": {}}, "notes": ["with one cell, the barrier is that of the arrangement found, and another search could give a different one", "every interface is clean and at 0 K; the search lets the outer 3 to 4 Å of each crystal mix, which for a reactive metal can take up most or all of the contact, as that may be only 11 Å thick", "the search is short and can miss the lowest arrangement, and the barriers have no image lowering or band bending", "the k-mesh is shifted to leave out the zone's centre, so states at a band's very edge aren't sampled; a negative barrier means that the Fermi level lies in the band, and its size is rough", "VASP supplied the band edges' small steps from the k-mesh to the true extrema, and the spin–orbit shift", "in choosing the cells, any more or less N than a stoichiometric face has was priced at whichever end of the semiconductor's range of chemical potentials favours it least"], "electron_barrier_eV": 2.97, "hole_barrier_eV": 2.82, "hse06_band_gap_eV": 5.78, "interface_energy_J_per_m2": 3.36, "interface_energy_with_no_reservoir_J_per_m2": 3.52, "values_are": "means over the cells", "cells_without_a_result": 1, "barrier_standard_error_eV": 0.27, "barrier_standard_error_is": "from the 0.27 eV by which such a contact's cells usually scatter", "chemical_potentials_against_the_elements_eV": {"B": -1.32, "N": -1.32, "Co": -0.18, "Ga": -0.18}, "cells": [{"contact_face": "(110)", "contact_strains_percent": [3.5, 3.5], "area_angstrom2": 36.9, "formula": "B48Co17Ga21N48", "electron_barrier_eV": 2.97, "hole_barrier_eV": 2.82, "interface_energy_J_per_m2": 3.36, "k_mesh": [6, 4, 1], "largest_force_eV_per_angstrom": 0.275, "relaxation_settled": true, "thickest_mixed_layer_angstrom": 0.0, "contact_atoms": 38, "contact_atoms_over_3.6_angstrom_from_the_semiconductors": 30, "structure_from_the_learned_potential": {"lattice_angstrom": [[5.11, 0.0, 0.0], [0.0, 7.227, 0.0], [-2.124, 3.011, 29.404]], "species": ["Co", "Co", "Co", "Ga", "Ga", "Ga", "Ga", "Ga", "Ga", "Co", "B", "N", "N", "N", "N", "B", "B", "B", "B", "B", "B", "N", "N", "N", "N", "B", "N", "B", "N", "N", "N", "B", "B", "B", "N", "N", "N", "N", "B", "B", "B", "B", "N", "N", "N", "N", "B", "B", "B", "B", "N", "N", "N", "N", "B", "B", "B", "B", "N", "N", "N", "N", "B", "B", "B", "B", "N", "N", "N", "N", "B", "B", "B", "B", "N", "N", "N", "N", "B", "B", "B", "B", "B", "B", "N", "N", "B", "B", "N", "N", "B", "N", "N", "N", "B", "N", "B", "B", "B", "B", "B", "N", "N", "N", "N", "B", "Co", "Ga", "Ga", "Ga", "Ga", "Ga", "Ga", "Co", "Co", "Co", "Co", "Co", "Co", "Ga", "Ga", "Ga", "Co", "Co", "Co", "Ga", "Ga", "Ga", "Co", "Co", "Co", "Ga", "Ga", "Ga"], "cartesian_positions_angstrom": [[1.79, 7.079, -10.877], [0.118, 2.254, -10.803], [3.612, 4.633, -10.776], [1.063, 4.625, -10.76], [2.711, 2.247, -10.737], [4.363, 7.122, -10.736], [2.636, 5.985, -8.983], [1.012, 0.956, -8.946], [4.712, 3.459, -8.815], [0.006, 5.746, -8.824], [1.277, 1.838, -7.024], [2.555, 2.663, -7.003], [5.063, 2.669, -6.99], [2.568, 6.247, -6.987], [0.012, 6.29, -6.956], [1.26, 5.513, -6.9], [3.875, 5.511, -6.883], [3.786, 1.988, -6.748], [2.546, 3.602, -5.768], [2.544, 0.003, -5.769], [0.012, 0.025, -5.758], [1.27, 4.48, -5.778], [3.823, 0.876, -5.764], [1.279, 0.883, -5.766], [3.834, 4.484, -5.758], [-0.004, 3.608, -5.737], [-0.002, 6.32, -4.477], [1.276, 1.798, -4.468], [2.554, 6.32, -4.485], [2.55, 2.71, -4.469], [5.103, 2.704, -4.466], [3.832, 5.417, -4.454], [1.278, 5.417, -4.457], [3.823, 1.815, -4.425], [3.832, 4.517, -3.194], [3.832, 0.903, -3.194], [1.278, 4.517, -3.194], [1.278, 0.903, -3.194], [0.0, 0.0, -3.194], [0.0, 3.613, -3.194], [2.555, 0.0, -3.194], [2.555, 3.613, -3.194], [0.0, 6.323, -1.916], [0.0, 2.71, -1.916], [2.555, 6.323, -1.916], [2.555, 2.71, -1.916], [1.278, 1.807, -1.916], [1.278, 5.42, -1.916], [3.832, 1.807, -1.916], [3.832, 5.42, -1.916], [1.278, 0.903, -0.639], [1.278, 4.517, -0.639], [3.832, 0.903, -0.639], [3.832, 4.517, -0.639], [2.555, 3.613, -0.639], [2.555, 7.227, -0.639], [5.11, 3.613, -0.639], [5.11, 7.227, -0.639], [2.555, 2.71, 0.639], [2.555, 6.323, 0.639], [0.0, 2.71, 0.639], [0.0, 6.323, 0.639], [3.832, 5.42, 0.639], [3.832, 1.807, 0.639], [1.278, 5.42, 0.639], [1.278, 1.807, 0.639], [3.832, 4.517, 1.916], [3.832, 0.903, 1.916], [1.278, 4.517, 1.916], [1.278, 0.903, 1.916], [0.0, 0.0, 1.916], [0.0, 3.613, 1.916], [2.555, 0.0, 1.916], [2.555, 3.613, 1.916], [0.0, 6.323, 3.194], [0.0, 2.71, 3.194], [2.555, 6.323, 3.194], [2.555, 2.71, 3.194], [1.278, 1.807, 3.194], [1.278, 5.42, 3.194], [3.832, 1.807, 3.194], [3.832, 5.42, 3.194], [5.111, 0.006, 4.43], [-0.0, 3.618, 4.451], [3.838, 0.902, 4.472], [1.281, 0.894, 4.465], [2.55, 3.61, 4.461], [2.564, -0.006, 4.463], [1.275, 4.52, 4.475], [3.827, 4.512, 4.476], [1.275, 1.8, 5.736], [0.007, 2.679, 5.748], [5.098, 6.3, 5.772], [2.553, 6.312, 5.762], [3.826, 1.8, 5.774], [2.546, 2.669, 5.776], [1.288, 5.45, 5.754], [3.818, 5.426, 5.76], [5.068, 0.183, 6.758], [0.039, 3.708, 6.87], [2.532, 3.704, 6.899], [1.285, 4.487, 6.95], [3.843, 4.443, 6.978], [1.235, 0.868, 6.991], [3.837, 0.861, 7.006], [2.558, 0.038, 7.022], [1.296, 3.938, 8.82], [0.902, 1.654, 8.812], [2.305, 6.381, 8.941], [3.92, 4.173, 8.976], [0.533, 5.318, 10.729], [3.997, 0.441, 10.734], [2.348, 2.821, 10.76], [4.893, 2.828, 10.773], [1.403, 0.448, 10.799], [3.071, 5.273, 10.872], [3.15, 1.662, 12.733], [4.822, 6.45, 12.753], [1.441, 4.07, 12.768], [0.583, 1.66, 12.75], [2.26, 6.49, 12.769], [4.014, 4.043, 12.746], [1.433, 0.456, 14.699], [3.139, 5.274, 14.697], [4.846, 2.852, 14.704], [3.992, 0.451, 14.696], [0.58, 5.266, 14.709], [2.29, 2.858, 14.695], [4.853, 6.481, 16.665], [1.415, 4.04, 16.648], [3.144, 1.655, 16.63], [2.286, 6.476, 16.648], [3.963, 4.079, 16.629], [0.605, 1.634, 16.66]]}, "structure_relaxed_in_r2scan": {"lattice_angstrom": [[5.11, 0.0, 0.0], [0.0, 7.227, 0.0], [-2.113, 3.043, 29.468]], "species": ["Co", "Co", "Co", "Ga", "Ga", "Ga", "Ga", "Ga", "Ga", "Co", "B", "N", "N", "N", "N", "B", "B", "B", "B", "B", "B", "N", "N", "N", "N", "B", "N", "B", "N", "N", "N", "B", "B", "B", "N", "N", "N", "N", "B", "B", "B", "B", "N", "N", "N", "N", "B", "B", "B", "B", "N", "N", "N", "N", "B", "B", "B", "B", "N", "N", "N", "N", "B", "B", "B", "B", "N", "N", "N", "N", "B", "B", "B", "B", "N", "N", "N", "N", "B", "B", "B", "B", "B", "B", "N", "N", "B", "B", "N", "N", "B", "N", "N", "N", "B", "N", "B", "B", "B", "B", "B", "N", "N", "N", "N", "B", "Co", "Ga", "Ga", "Ga", "Ga", "Ga", "Ga", "Co", "Co", "Co", "Co", "Co", "Co", "Ga", "Ga", "Ga", "Co", "Co", "Co", "Ga", "Ga", "Ga", "Co", "Co", "Co", "Ga", "Ga", "Ga"], "cartesian_positions_angstrom": [[1.762, 7.073, -10.86], [0.115, 2.268, -10.804], [3.629, 4.636, -10.774], [1.058, 4.626, -10.753], [2.698, 2.244, -10.762], [4.346, 7.123, -10.753], [2.644, 5.977, -8.978], [1.014, 0.967, -8.934], [4.646, 3.488, -8.808], [0.024, 5.771, -8.828], [1.272, 1.838, -7.05], [2.56, 2.668, -7.028], [5.055, 2.677, -7.001], [2.571, 6.256, -6.976], [0.009, 6.294, -6.943], [1.26, 5.509, -6.908], [3.875, 5.506, -6.891], [3.784, 1.981, -6.764], [2.547, 3.6, -5.792], [2.54, 0.021, -5.765], [0.01, 0.042, -5.763], [1.268, 4.484, -5.777], [3.823, 0.892, -5.755], [1.272, 0.908, -5.755], [3.837, 4.487, -5.759], [-0.004, 3.61, -5.756], [-0.001, 6.323, -4.471], [1.284, 1.801, -4.471], [2.558, 6.325, -4.472], [2.554, 2.709, -4.46], [5.112, 2.703, -4.468], [3.832, 5.418, -4.47], [1.28, 5.421, -4.468], [3.827, 1.816, -4.44], [3.832, 4.517, -3.194], [3.832, 0.903, -3.194], [1.278, 4.517, -3.194], [1.278, 0.903, -3.194], [0.0, 0.0, -3.194], [0.0, 3.613, -3.194], [2.555, 0.0, -3.194], [2.555, 3.613, -3.194], [0.0, 6.323, -1.916], [0.0, 2.71, -1.916], [2.555, 6.323, -1.916], [2.555, 2.71, -1.916], [1.278, 1.807, -1.916], [1.278, 5.42, -1.916], [3.832, 1.807, -1.916], [3.832, 5.42, -1.916], [1.278, 0.903, -0.639], [1.278, 4.517, -0.639], [3.832, 0.903, -0.639], [3.832, 4.517, -0.639], [2.555, 3.613, -0.639], [2.555, 7.227, -0.639], [5.11, 3.613, -0.639], [5.11, 7.227, -0.639], [2.555, 2.71, 0.639], [2.555, 6.323, 0.639], [0.0, 2.71, 0.639], [0.0, 6.323, 0.639], [3.832, 5.42, 0.639], [3.832, 1.807, 0.639], [1.278, 5.42, 0.639], [1.278, 1.807, 0.639], [3.832, 4.517, 1.916], [3.832, 0.903, 1.916], [1.278, 4.517, 1.916], [1.278, 0.903, 1.916], [0.0, 0.0, 1.916], [0.0, 3.613, 1.916], [2.555, 0.0, 1.916], [2.555, 3.613, 1.916], [0.0, 6.323, 3.194], [0.0, 2.71, 3.194], [2.555, 6.323, 3.194], [2.555, 2.71, 3.194], [1.278, 1.807, 3.194], [1.278, 5.42, 3.194], [3.832, 1.807, 3.194], [3.832, 5.42, 3.194], [5.105, 0.011, 4.441], [-0.002, 3.616, 4.468], [3.833, 0.906, 4.456], [1.28, 0.9, 4.469], [2.559, 3.614, 4.467], [2.564, -0.003, 4.471], [1.278, 4.516, 4.472], [3.833, 4.52, 4.47], [1.274, 1.812, 5.754], [0.003, 2.684, 5.754], [5.105, 6.317, 5.761], [2.552, 6.328, 5.756], [3.828, 1.794, 5.787], [2.552, 2.678, 5.778], [1.29, 5.46, 5.764], [3.821, 5.44, 5.763], [5.064, 0.186, 6.765], [0.048, 3.706, 6.883], [2.542, 3.706, 6.908], [1.292, 4.49, 6.946], [3.854, 4.451, 6.975], [1.23, 0.877, 6.998], [3.839, 0.87, 7.027], [2.555, 0.036, 7.046], [1.3, 3.974, 8.833], [0.84, 1.69, 8.808], [2.293, 6.404, 8.933], [3.934, 4.194, 8.975], [0.526, 5.342, 10.745], [3.996, 0.453, 10.748], [2.343, 2.847, 10.75], [4.893, 2.826, 10.778], [1.429, 0.495, 10.808], [3.063, 5.296, 10.854], [3.148, 1.684, 12.75], [4.822, 6.492, 12.744], [1.446, 4.078, 12.744], [0.592, 1.675, 12.78], [2.256, 6.499, 12.788], [4.014, 4.09, 12.76], [1.452, 0.492, 14.745], [3.149, 5.305, 14.728], [4.833, 2.877, 14.724], [4.005, 0.471, 14.747], [0.588, 5.296, 14.74], [2.286, 2.897, 14.745], [4.871, 6.524, 16.737], [1.396, 4.063, 16.715], [3.149, 1.682, 16.716], [2.295, 6.498, 16.693], [3.963, 4.11, 16.68], [0.602, 1.671, 16.713]]}}], "notes_on_the_results": {"notes": ["the search could add or remove atoms at the chemical potentials given, as if from a reservoir, and the interface energy includes what that gained; had the two crystals been their only source, with pure elements left over, the same cells would give 3.52 J/m², or less if those elements reacted in turn", "the learned potential has no spin; in r²SCAN the moments were started parallel, and some may have turned over; no other start was tried, though another order may lie lower, and the real crystal may be antiferromagnetic or nonmagnetic"]}, "run_times": ["structure search with the learned potential PET-MAD, 2 runs (134 to 199 atoms): 856 to 1,424 s each on 16 vCPUs (AMD EPYC).", "r²SCAN single point in our DFT code, with no result: 16,237 s on 16 vCPUs (Intel Xeon).", "r²SCAN relaxation in our DFT code (134 atoms): 811 s on 16 vCPUs (Intel Xeon).", "r²SCAN single point in our DFT code (134 atoms): 378 s on 16 vCPUs (Intel Xeon).", "r²SCAN relaxation of the bulk contact, strained and unstrained, in our DFT code (2 atoms): 49 s on 4 vCPUs (AMD EPYC)."]}